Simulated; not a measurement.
{"formula": "Ti2Rh5Ir", "space_group": "Pbam", "property": "Mössbauer parameters", "of": {"nucleus": "193Ir"}, "method": {"name": "r²SCAN", "program": "dft", "known_error": "These runs use's own PAW data, which differ from the ground state's."}, "notes": ["Spin–orbit coupling is left out, which can move the gradients at and beside Ir. In our tests it moved some heavy elements' by next to nothing, and Bi's in Bi₂Se₃ by over half."], "structure": {"cell": {"a": 5.412, "b": 10.826, "c": 3.823}, "sites": [["Ti", "4g", 0.2493, 0.3752, 0], ["Rh", "2b", 0, 0, 0.5], ["Rh", "4g", 0.2503, 0.6245, 0], ["Rh", "4h", 0.0003, 0.2509, 0.5], ["Ir", "2d", 0, 0.5, 0.5]], "relaxed_in": "r²SCAN", "starting_structure": "a calculated one from the Alexandria database"}, "values": {"sites": {"Ir": {"isomer_shift_mm_per_s": 1.18, "quadrupole_splitting_mm_per_s": -1.09, "Vzz_1e21_V_per_m2": -7.06, "asymmetry": 0.16, "Vzz_axis": "at 46° to its shortest bond (to Rh)"}}}, "ground_state": {"method": "r²SCAN", "program": "dft", "energy_above_hull_meV_per_atom": 0, "magnetic_order": "none"}, "notes_on_the_results": {"notes": ["The parameters are for atoms at rest. Velocities are for the γ ray of 73 keV. The splitting has the sign of eQVzz, for the ground level's tabulated quadrupole moment Q of +751 mb (Stone, IAEA, INDC(NDS)-0833, 2021).", "At Ir, a coarser mesh of k-points changes the quadrupole splitting by 0.11 mm/s.", "By Löwdin's projections in the DFT code, Ir's d orbitals hold 7.92 electrons, and dxy + dx²−y² − (dxz + dyz)/2 − dz² is +0.06, with z along the axis of Vzz. These counts move charge from anions to cations, so they compare only between sites with like neighbours, and to about 0.03 electron. A positive imbalance makes Vzz more positive, but uneven p orbitals, which aren't counted, often outweigh it.", "The isomer shift is against Ir metal, from the density at the nucleus by a straight line that is fitted to the measured shifts of 7 sites. So few sites make the known error itself unsure, and five of them are complex ions, which we calculated in salts of our own choice."]}, "run_times": {"this_property": ["r²SCAN single point with electric field gradients (16 atoms, 840 k-points): 2.0 min on 4 vCPUs (Intel Xeon).", "r²SCAN single point with electric field gradients on a coarser k-mesh as a check (16 atoms, 420 k-points): 1.9 min on 4 vCPUs (Intel Xeon).", "r²SCAN single point (16 atoms, 420 k-points): 20 s on 16 vCPUs (AMD EPYC).", "Together these used 21 vCPU-minutes."]}}